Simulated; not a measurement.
{"property": "XPS core-level shifts at a defect", "host": "crystalline InGaZnO₄, with Ga and Zn ordered in rows", "formula": "InGaZnO4", "space_group": "P2/m", "defect": "N on a site of O next to a vacancy of O", "symbol": "N_O–v_O(-1)", "charge": -1, "series": ["Core-level shifts of N in crystalline InGaZnO₄, with Ga and Zn ordered in rows", "Core-level shifts of the host's atoms around a guest on a site of O next to a vacancy of O in crystalline InGaZnO₄, with Ga and Zn ordered in rows"], "method": "Every value is calculated by DFT, and not measured, in the plane-wave PAW program VASP 6.6.1. The cell has 168 sites, on a lattice from r²SCAN in our DFT code, with one mean-value k-point, a cutoff of 410 eV, a finer grid for the density than usual and the PAW files Ga_d_GW, In_d, N, O and Zn. The start is the lowest state of this charge in an earlier search of many sites, shapes and spins, in r²SCAN and HSE06. Its relaxation is in the meta-GGA r²SCAN, as a closed shell. That state's bonds, charges and core levels are used to choose at most three atoms, within 5.5 Å of the defect. On that structure, r²SCAN, the screened hybrid HSE06 and the GGA PBEsol give each one's binding energy as the difference of two total energies (ΔSCF), without and with a whole core hole. Its electron leaves the cell, the valence electrons relax, and the atoms and the other core electrons are held. The hole has no spin, and there is no spin–orbit coupling. Such an energy holds a constant of the PAW file, so only its shift is given, from a reference in the same supercell. Our own code aligns each cell with the perfect one by its far atoms' core levels, and takes out the potential of a charged defect's images, as Kumagai and Oba's point charges (Phys. Rev. B 89, 195205) in the crystal's calculated static permittivity. Bader charges are from critic2, with the smooth valence density summed in the whole density's basins, so they can differ from all-electron ones. The warm-ups start from neutral atoms' density, which in a charged cell draws a harmless warning from VASP's mixer (BRMIX).", "definitions": "A positive shift is to a higher binding energy. It's that between two peaks of one sample, with one Fermi level, in the limit of few defects. A defect that moves the Fermi level also moves all the peaks together, which isn't counted. A charged defect's own potential is counted, with no screening by free carriers or by a nearby defect of the other sign. The initial-state part is from the Kohn–Sham core level in the ground state, and the screening part is the rest, which is negative where the electrons screen the hole better than at the reference. The final state is the one that an SCF with a closed shell reached, and there are no satellites, widths or intensities. Few atoms lie beside a dilute defect, so a shift doesn't show that its peak could be seen. A small v is a vacancy.", "lab_check": "This method missed its lab check, whose mark was a mean miss of 25%. On 36 shifts of a host's atom with one or two known bonds changed, r²SCAN's mean miss was 0.63 eV, or 56% of the measured shifts' mean size (59% in HSE06 and 52% in PBEsol). Of the 34 that were measured at 0.3 eV or more, it gave 33 the right sign and 1 almost no shift, but it gave the smaller shift of Si–H in silicon the wrong sign. All are lines of O, C, Si, Ge or As, so no metal's line was checked, and none was measured at a lone defect in a bulk crystal. They are of the same bond at a surface, at an interface or in a film, where its strain, screening and charge differ. Our shift was too large in 13 of the 14 where our defect was charged (mostly O–H), and too small in 15 of the 22 where it was neutral. On 6 shifts between two forms of a guest, mostly in heavily doped or implanted samples, r²SCAN's mean miss was 2.55 eV (89%), with every sign right. Most of that miss is from two shifts in SiO₂ between forms of opposite charge, which it made about 2.5 times too large.", "known_error": "In our tests in r²SCAN, a cell about twice as large moved 35 shifts at 16 charged defects by a mean 0.02 eV (1.5% of their mean size) and at most 0.08, and 12 shifts at 6 neutral ones by a mean 0.04 eV (6%) and at most 0.15, at a deep defect in silicon. A cutoff of 600 eV with harder PAW files for the light elements moved 20 shifts by a mean 0.01 eV (0.7%). Like atoms' core levels in the perfect cells differ by up to 0.04 eV, and mostly by under 0.01, so a shift of under 0.1 eV means little. Searching 61 defects again, with three times the random moves, found a lower state at 7 of their 183 stable charges (4%).", "lines": [{"line": "N 1s", "atom": "N1", "which": "the defect's own N", "neighbours_in_r²SCAN": "2 Ga at 1.86 to 1.90 Å and 2 Zn at 1.95 to 2.03 Å", "Bader_charge_in_r²SCAN_e": -1.55, "against": "the line of N_O(-1) in the same crystal", "shift_eV": {"r²SCAN": 0.32, "HSE06": 0.31, "PBEsol": 0.33}, "agreement_between_methods": "The three methods agree on the sign. They span 0.02 eV, or 6% of their mean size.", "parts_in_r²SCAN_eV": {"initial_state": 0.44, "screening": -0.12}, "alignment_and_images_included_in_r²SCAN_eV": -0.02, "reference_sites_in_r²SCAN": [{"neighbours": "2 Ga at 1.87 Å and 2 Zn at 1.93 to 2.07 Å", "Bader_charge_e": -1.57}]}, {"line": "Ga 2p", "atom": "Ga5", "which": "the Ga whose bonds the defect changes most, or one of several such, which is on or near a site of its own, 1.9 Å from the nearest part of the defect", "neighbours_in_r²SCAN": "1 N at 1.86 Å and 3 O at 1.86 to 1.89 Å", "Bader_charge_in_r²SCAN_e": 1.79, "against": "the line of Ga in the perfect crystal", "shift_eV": {"r²SCAN": -0.79, "HSE06": -0.85, "PBEsol": -0.68}, "agreement_between_methods": "The three methods agree on the sign. They span 0.17 eV, or 22% of their mean size.", "parts_in_r²SCAN_eV": {"initial_state": -0.57, "screening": -0.22}, "alignment_and_images_included_in_r²SCAN_eV": -0.3, "reference_sites_in_r²SCAN": [{"neighbours": "5 O at 1.88 to 2.15 Å", "Bader_charge_e": 1.93}]}, {"line": "O 1s", "atom": "O10", "which": "of the O at and around the defect, the one with the largest initial-state shift, which is on or near a site of its own, 2.8 Å from the nearest part of the defect", "neighbours_in_r²SCAN": "2 Ga at 1.85 to 2.29 Å and 2 Zn at 1.93 to 2.03 Å", "Bader_charge_in_r²SCAN_e": -1.32, "against": "the line of O on the same kind of site in the perfect crystal", "shift_eV": {"r²SCAN": -0.88, "HSE06": -0.91, "PBEsol": -0.82}, "shift_from_the_mean_line_of_all_its_sites_eV": {"r²SCAN": -0.8, "HSE06": -0.85, "PBEsol": -0.72}, "agreement_between_methods": "The three methods agree on the sign. They span 0.09 eV, or 10% of their mean size.", "parts_in_r²SCAN_eV": {"initial_state": -0.82, "screening": -0.06}, "alignment_and_images_included_in_r²SCAN_eV": -0.29, "reference_sites_in_r²SCAN": [{"is_this_atom's": true, "share": 0.25, "neighbours": "2 Ga at 1.88 to 2.15 Å and 2 Zn at 1.97 to 1.98 Å", "Bader_charge_e": -1.3, "shift_from_the_mean_eV": 0.07}, {"share": 0.25, "neighbours": "2 Ga at 1.89 to 1.90 Å and 2 Zn at 1.99 to 2.34 Å", "Bader_charge_e": -1.3, "shift_from_the_mean_eV": 0.27}, {"share": 0.25, "neighbours": "1 Zn at 1.98 Å and 3 In at 2.15 to 2.17 Å", "Bader_charge_e": -1.28, "shift_from_the_mean_eV": -0.24}, {"share": 0.25, "neighbours": "1 Ga at 1.94 Å and 3 In at 2.21 to 2.23 Å", "Bader_charge_e": -1.3, "shift_from_the_mean_eV": -0.1}]}], "structure_in_r²SCAN": {"shape": "One N lies on a 4-fold site of O, with 2 Ga at 1.86 to 1.90 Å and 2 Zn at 1.95 to 2.03 Å. A 4-fold site of O is empty, 2.54 Å from the N. Of the host's other atoms, these have drawn together: Ga–Zn from 3.31 to 2.75 Å. The empty site of O is of kind 1 of 4, which has 2 Ga at 1.88 to 2.15 Å and 2 Zn at 1.97 Å in the perfect crystal. The site of O that holds N is of kind 2 of 4, which has 2 Ga at 1.90 Å and 2 Zn at 1.99 to 2.34 Å in the perfect crystal.", "largest_force_eV_per_Å": 0.03, "triplet_above_the_closed_shell_at_this_structure_and_k_point_eV": 1.62, "nearest_and_most_shifted_atoms": {"columns": "atom, x, y and z (Å from the defect's middle), Bader charge (e), and initial-state shift (eV; Ga 2p, N 1s, O 1s and Zn 2p) from its own site in the perfect crystal, or for one of the defect's own atoms from its reference", "rows": ["N1 0.796 -0.449 -0.879 -1.55 +0.44", "Ga2 -2.193 -0.295 1.208 +1.21 -0.31", "Zn3 -0.807 2.082 1.242 +0.99 +0.42", "Zn4 0.803 -0.417 1.151 +1.13 +0.14", "Ga5 -0.713 0.437 -1.499 +1.79 -0.57", "Ga6 0.863 -2.308 -1.272 +1.83 -0.52", "Zn7 2.475 0.435 -1.340 +1.26 -0.38", "O8 -2.308 -0.384 -1.004 -1.30 -0.32", "O9 -0.826 2.266 -1.030 -1.30 -0.11", "O10 0.858 -2.442 1.018 -1.32 -0.82", "O11 2.656 0.531 1.122 -1.31 -0.74", "O12 -2.421 -0.482 3.189 -1.30 -0.43", "O13 0.893 -0.430 3.170 -1.27 -0.26", "O14 0.873 -2.366 -3.246 -1.31 -0.32", "O15 -0.723 2.388 3.240 -1.28 -0.32", "O16 -0.762 0.473 -3.372 -1.31 -0.12", "O17 -2.336 -2.260 0.966 -1.30 -0.45", "O18 -3.983 0.488 0.970 -1.30 -0.46", "Ga19 -0.765 -3.310 1.175 +1.92 -0.46"]}, "references": {"N_O(-1)": "One N lies on a 4-fold site of O, with 2 Ga at 1.87 Å and 2 Zn at 1.93 to 2.07 Å. The site of O that holds N is of kind 2 of 4, which has 2 Ga at 1.90 Å and 2 Zn at 1.99 to 2.34 Å in the perfect crystal."}, "primitive_cell_Å": ["6.6346 0.0248 0.0275", "-1.6479 2.8543 0.0000", "1.6985 0.9806 8.6074"], "supercell_matrix": [[-2, -3, 1], [0, 3, -1], [-1, -3, -1]], "nearest_image_Å": 13.2}, "run_times": ["r²SCAN relaxation in VASP, with core levels and a triplet's single point, 2 runs (167 to 168 atoms): 1,359 to 3,899 s each on 16 vCPUs (AMD EPYC).", "r²SCAN relaxation of the perfect cell in VASP, with core levels (168 atoms): 1,183 s on 16 vCPUs (AMD EPYC).", "r²SCAN single point in VASP, and its Bader charges in critic2, 3 runs (167 to 168 atoms): 760 to 1,279 s each on 16 vCPUs (AMD EPYC).", "r²SCAN single points without a core hole and with each, in VASP, from a semilocal warm-up, 4 runs (167 to 168 atoms): 829 to 2,516 s each on 16 vCPUs (AMD EPYC, Intel Xeon).", "HSE06 single point without a core hole, in VASP, from a semilocal warm-up, 3 runs (167 to 168 atoms): 2,655 to 4,164 s each on 16 vCPUs (AMD EPYC).", "HSE06 single point with a core hole, in VASP, from a semilocal warm-up, 9 runs (167 to 168 atoms): 2,593 to 4,472 s each on 16 vCPUs (AMD EPYC, Intel Xeon).", "PBEsol single points without a core hole and with each, in VASP, from a semilocal warm-up, 4 runs (167 to 168 atoms): 487 to 3,202 s each on 16 vCPUs (AMD EPYC, Intel Xeon).", "PBEsol single point without a core hole, in VASP, from a semilocal warm-up (168 atoms): 293 s on 16 vCPUs (AMD EPYC)."]}